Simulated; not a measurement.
{"formula": "BaZn(BO3)F", "space_group": "P-6", "property": "point defect", "of": {"defect": "Al on Zn's site"}, "method": {"name": "HSE06 supercell at one k-point, with the atoms held where r²SCAN left them after a search in PBEsol, and corrected for its size", "program": "VASP 6.6.1, with our DFT code for the band gap and the permittivities, and pydefect 0.10.1 for the correction"}, "notes": ["Charges from +1 to −1 were calculated, in a supercell of 56 atoms whose images lie 10.0 Å apart. There, at one mean-value k-point, away from Γ, VASP relaxed eleven defect structures with PBEsol, and then, with r²SCAN, the best at each charge that the defect held. A relaxation stops, often at its first step in the second functional, once it is predicted to gain under 4 meV more in the first or 8 meV in the second, and that gain is counted. One that runs out of steps may have up to 50 meV left. The size correction (after Kumagai and Oba) uses a static permittivity of 8.9 to 11.7 by axis.", "Only the nearest neighbours are listed, so longer bonds may be left out.", "The remaining notes are on the crystal's structure and ground state.", "The gap in r²SCAN is typically 20 to 30% too narrow, by our tests."], "caution": "Some of these results are doubtful; see the notes after them.", "structure": {"cell": {"a": 5.062, "c": 4.294}, "sites": [["Ba", "1a", 0, 0, 0], ["Zn", "1d", "1/3", "2/3", 0.5], ["B", "1f", "2/3", "1/3", 0.5], ["O", "3k", 0.3837, 0.074, 0.5], ["F", "1c", "1/3", "2/3", 0]], "relaxed_in": "r²SCAN", "starting_structure": "a measured one from the Crystallography Open Database"}, "values": {"host_band_gap_eV": 5.47, "stable_charges": [1, -1], "transition_levels": [{"charges": "+1/-1", "above_valence_band_eV": 5.01, "below_conduction_band_eV": 0.46}]}, "ground_state": {"method": "r²SCAN", "program": "our DFT code", "energy_above_hull_meV_per_atom": 8, "magnetic_order": "none"}, "notes_on_the_results": {"notes": ["VASP then ran HSE06 on three of the defect's structures and on the perfect cell, with the atoms held. Those are the states that were stable in r²SCAN or might become so, and the hybrid hasn't tested any other charge. The valence-band top is the perfect cell's highest level, moved by r²SCAN's step from its k-point to the true top, and the gap of 5.5 eV is HSE06's by our DFT code.", "As the Fermi level rises through the gap, the defect's charge goes from +1 to −1. (+1/−1) lies 5.01 eV above the valence-band top and 0.46 eV below the conduction-band bottom. It takes more than one electron at once (negative U), and there the charge 0 lies 0.39 eV higher by a hydrogen-like estimate.", "Counting from the valence-band top, the study from r²SCAN's energies, in the same gap, has (+1/−1) at 4.97 eV.", "At a charge of +1, it has 3 O at 1.80 Å and 2 F at 1.86 Å, where Zn had 3 O at 1.95 Å and 2 F at 2.15 Å. At a charge of −1, it has 3 O at 1.78 to 1.81 Å, where Zn had 3 O at 1.95 Å and 2 F at 2.15 Å (of which 2 F are now 2.77 to 3.27 Å away), and lies 0.6 Å off the site, and one F atom has moved 3.0 Å off its site.", "At a charge of −1 the extra electrons spread widely from each of the search's usual starting structures that settled in PBEsol, whose conduction band lies too low. So four distorted starting structures were relaxed again at a k-point where that band lies 0.88 eV higher. The lowest structure that kept those electrons localised was relaxed in r²SCAN at the usual k-point, and kept them there too.", "HSE06 often makes so wide a gap too narrow, by a few tenths of an eV or, in the widest, by over 2 eV, so levels may lie further from one edge or both than is given, and one just inside the true gap may be missed."], "on_the_method": {"known_error": "Twenty donors' levels were 0.13 eV from measured ones on average, but the eight deeper than 0.1 eV were 0.3 off and the worst 1.2."}}, "run_times": {"this_property": ["Our DFT code, r²SCAN single point (7 atoms, 150 k-points): 5 s on 4 vCPUs (Intel Xeon 6975P-C).", "Our DFT code, HSE06 single point with band energies (7 atoms, 80 k-points, bands at 3 k-points): 20 s on 16 vCPUs (AMD EPYC).", "Our DFT code, r²SCAN single point with band energies (7 atoms, 252 k-points, bands at 4 k-points): 7 s on 4 vCPUs (AMD EPYC).", "Our DFT code, r²SCAN DFPT Γ-point phonons, permittivity and Born charges with their ground state (7 atoms, 150 k-points, further k-points of its own for the field's response): 10 s on 16 vCPUs (AMD EPYC).", "pydefect, finite-size charge corrections, 13 runs: 2 to 4 s each on 4 vCPUs (AMD EPYC), summing to 34 s.", "Its runs, timed or not, include those on the perfect crystal, and the semilocal search for the defect's structures."]}}